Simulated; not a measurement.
{"formula": "Ga2SbP", "space_group": "I-42d", "property": "point defect", "of": {"defect": "Sb on P's site"}, "method": {"name": "HSE06 supercell at one k-point, with the atoms held where r²SCAN left them after a search in PBEsol, and corrected for its size", "program": "VASP 6.6.1, with our DFT code for the band gap and the permittivities, and pydefect 0.10.1 for the correction"}, "notes": ["An electron that might trap itself beside it wasn't sought. Only the nearest neighbours are listed, so longer bonds may be left out.", "The remaining notes are on the crystal's structure and ground state.", "The gap in r²SCAN is typically 20 to 30% too narrow, by our tests.", "With spin–orbit coupling a gap in r²SCAN is usually too narrow, so it needn't be nearer the real one than the gap without."], "structure": {"cell": {"a": 5.795, "c": 11.494}, "sites": [["Ga", "8d", 0.2872, 0.25, 0.125], ["Sb", "4a", 0, 0, 0], ["P", "4b", 0, 0, 0.5]], "relaxed_in": "r²SCAN", "starting_structure": "a calculated one from the Alexandria database"}, "values": {"host_band_gap_eV": 1.6, "stable_charges": [0], "transition_levels": []}, "ground_state": {"method": "r²SCAN", "program": "our DFT code", "energy_above_hull_meV_per_atom": 37, "magnetic_order": "none"}, "notes_on_the_results": {"notes": ["Charges from +2 to −2 were calculated, in a supercell of 48 atoms whose images lie 10.8 Å apart. There, at one mean-value k-point, away from Γ, VASP relaxed 15 defect structures with PBEsol, and then, with r²SCAN, the best at each charge that the defect held. A relaxation stops, often at its first step in the second functional, once it is predicted to gain under 4 meV more in the first or 8 meV in the second, and that gain is counted. One that runs out of steps may have up to 50 meV left. The size correction (after Kumagai and Oba) uses a static permittivity of 14.0.", "VASP then ran HSE06 on one of the defect's structures and on the perfect cell, with the atoms held. Those are the states that were stable in r²SCAN or might become so, and the hybrid hasn't tested any other charge. The valence-band top is the perfect cell's highest level, moved by r²SCAN's step from its k-point to the true top, and the gap of 1.6 eV is HSE06's by our DFT code. These values leave out spin–orbit coupling, which narrows the ground state's gap by 0.10 eV.", "The defect is neutral at every Fermi level, with no level found in the gap. No positive state was found to be stable in the gap. No negative state was found to be stable in the gap.", "Counting from the valence-band top, the study from r²SCAN's energies, in the same gap, has no level in the gap.", "At a charge of 0, it has 4 Ga at 2.59 Å, where P had 4 Ga at 2.38 Å."], "on_the_method": {"known_error": "This sort of defect wasn't checked systematically, but donors' levels deeper than 0.1 eV were 0.3 eV from measured ones on average, and anion vacancies' 0.5 eV."}}, "run_times": {"this_property": ["Our DFT code, r²SCAN single point (8 atoms, 75 k-points): 10 s on 4 vCPUs (Intel Xeon Platinum 8259CL).", "Our DFT code, HSE06 single point with band energies (8 atoms, 75 k-points, bands at 3 k-points): 62 s on 16 vCPUs (Intel Xeon).", "Our DFT code, r²SCAN single point with band energies (8 atoms, 5×5×5 k-mesh, bands at 4 k-points): 13 s on 4 vCPUs (Intel Xeon Platinum 8259CL).", "Our DFT code, r²SCAN DFPT Γ-point phonons, permittivity and Born charges with their ground state (8 atoms, 147 k-points, 9×9×9 k-mesh for the density and further k-points of its own for the field's response): 66 s on 16 vCPUs (AMD EPYC).", "pydefect, finite-size charge corrections, 12 runs: 2 to 3 s each on 4 vCPUs (Intel Xeon), summing to 27 s.", "Its runs, timed or not, include those on the perfect crystal, and the semilocal search for the defect's structures."]}}